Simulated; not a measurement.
{"formula": "Zn28In", "space_group": "I-43m", "property": "plasma frequency and Fermi velocity", "method": {"name": "r²SCAN", "program": "The DFT code and BoltzTraP2 26.3.1", "known_error": "In our tests on 28 metals, its plasma frequencies missed the measured ones by 13% in the median and were mostly too high, most of all in the magnets Fe and FeSn, at 1.7 and 2.6 times the measured."}, "notes": ["BoltzTraP2 interpolated the bands from 2360 irreducible k-points. The sums over the Fermi surface are at 300 K, without spin–orbit coupling. The plasma frequency is Drude's, unscreened. All electrons are taken to have one mean free path λ, which isn't calculated. Correlations that make electrons heavier are left out."], "structure": {"cell": {"a": 9.523}, "sites": [["Zn", "8c", 0.1823, 0.1823, 0.1823], ["Zn", "24g", 0.097, 0.097, 0.7114], ["Zn", "24g", 0.1337, 0.1337, 0.4475], ["In", "2a", 0, 0, 0]], "relaxed_in": "r²SCAN", "starting_structure": "a calculated one from the Open Quantum Materials Database"}, "values": {"plasma_frequency_eV": 7.92, "rms_fermi_velocity_1e5_m_per_s": 11.6, "resistivity_times_mean_free_path_1e-16_ohm_m2": 9.67}, "ground_state": {"method": "r²SCAN", "program": "dft", "energy_above_hull_meV_per_atom": 68, "magnetic_order": "none"}, "notes_on_the_results": {"notes": ["On their own k-mesh, these sums have 0.26 states per eV and atom at the Fermi level."]}, "run_times": {"this_property": ["r²SCAN single point with band energies, 14 runs (29 atoms, 5×5×5 k-mesh): from 17 s (bands at 16 k-points) to 12 min (bands at 1,180 k-points) on 16 vCPUs (Intel Xeon), summing to 65 min.", "BoltzTraP2, band interpolation and Boltzmann transport, 7 runs (29 atoms, 19 bands): from 20 s (29 irreducible k-points) to 1.7 min (2,360 irreducible k-points) on 4 vCPUs (AMD EPYC), summing to 5.4 min.", "Together these used 18 vCPU-hours."]}}